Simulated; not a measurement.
{"formula": "Cs3BeF5", "space_group": "I4/mcm", "property": "relaxed structure and formation energy", "method": {"name": "r²SCAN", "program": "dft", "known_error": "On oxides and halides in our tests, it missed measured formation enthalpies by 0.07 eV per atom and volumes by 1% on average. Its competing phases and elements may have used any of our builds. Put on one zero, their energies agreed within 0.13 meV per atom in nine of ten, but about one magnetic run in fifty ended in another state."}, "notes": ["A learned potential took the relaxation's first steps, and DFT finished it. No distortion of lower symmetry was looked for, except any that an order of spins or orbitals brings, so the crystal may be unstable against one.", "The hull is built from a list of measured and predicted phases of these elements, in the same method. Most of those were relaxed by a learned potential and then loosely by DFT, which in a few left the potential's cell as it was.", "A label such as Cs1 counts that element's sites, in the structure's order.", "The formation energy is relative to bcc Cs, hcp Be and F₂ molecules.", "Our list of phases has no other structure of this formula, so none was compared.", "The gap of a halide in r²SCAN is typically 25 to 35% too narrow, by our tests."], "values": {"formation_energy_eV_per_atom": -3.211, "energy_above_hull_meV_per_atom": 0, "cohesive_energy_eV_per_atom": 4.35, "band_gap_eV": 6.93, "gap_is_direct": true, "least_direct_gap_eV": 6.93, "density_g_per_cm3": 4.53, "volume_Å3_per_atom": 20.49, "magnetic_order": "none", "dimensions_of_bonding": 3, "is_polar": false, "nearest_neighbours_Å": {"Be–F": 1.56, "Cs–F": 2.91}, "neighbours": {"Cs1": "10 F (2 at 2.94 and 8 at 3.32 Å, the nearest two 180° apart)", "Cs2": "8 F (2 at 2.91, 2 at 3.08 and 4 at 3.14 Å)", "Be": "4 F at 1.56 Å [BeF₄ tetrahedron]", "F1": "6 Cs (4 at 2.91 and 2 at 2.94 Å)", "F2": "1 Be at 1.56 Å and 5 Cs (1 at 3.08, 2 at 3.14 and 2 at 3.32 Å)"}, "shortest_distances_of_other_pairs_Å": {"Cs–Be": 3.57}, "lowest_mixture_of_other_formulas": [{"formula": "Cs2BeF4", "space_group": "Pnma", "share_of_atoms": 0.778, "formation_energy_eV_per_atom": -3.312, "structure_is_from": "the Materials Project"}, {"formula": "CsF", "space_group": "Fm-3m", "share_of_atoms": 0.222, "formation_energy_eV_per_atom": -2.856, "structure_is_from": "the Materials Project"}], "energy_above_that_mixture_meV_per_atom": -1}, "structure": {"cell": {"a": 7.917, "c": 11.77}, "sites": [["Cs", "4a", 0, 0, 0.25], ["Cs", "8h", 0.1804, 0.6804, 0], ["Be", "4b", 0, 0.5, 0.25], ["F", "4c", 0, 0, 0], ["F", "16l", 0.1135, 0.6135, 0.3272]], "relaxed_in": "r²SCAN", "before_relaxation": {"source": "a calculated one from the Alexandria database", "space_group": "I4/mcm", "cell": {"a": 8.086, "c": 11.91}, "sites": [["Cs", "4a", 0, 0, 0.25], ["Cs", "8h", 0.1824, 0.6824, 0], ["Be", "4b", 0, 0.5, 0.25], ["F", "4c", 0, 0, 0], ["F", "16l", 0.1121, 0.6121, 0.3276]]}}, "notes_on_the_results": {"notes": ["The relaxed crystal is itself among the listed phases, one built by analogy.", "No moments survive from a start with parallel spins.", "The band gap is direct, at Γ."]}, "run_times": {"relaxation_and_ground_state": ["The learned potential PET-MAD, first guess at the structure, which DFT may not use (18 atoms): 11 s on 4 vCPUs (Intel Xeon).", "r²SCAN single point, 2 runs (18 atoms): 10 s (3×3×3 k-mesh, spin-polarised) and 27 s (5×5×5 k-mesh) on 4 vCPUs.", "r²SCAN relaxation (18 atoms, 3×3×3 k-mesh, 5 steps): 17 s on 4 vCPUs (Intel Xeon).", "r²SCAN single point with band energies, 2 runs (18 atoms, 3×3×3 k-mesh): 8 s (bands at 11 k-points) and 11 s (bands at 29 k-points) on 4 vCPUs (AMD EPYC).", "Together these used 5.6 vCPU-minutes."]}}